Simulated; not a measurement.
{"formula": "Ba3Ga2(HPO3)6", "space_group": "R-3", "property": "Bader charges", "method": {"name": "r²SCAN, with Bader's analysis of the density", "program": "our DFT code", "known_error": "In our tests on over 100 crystals, our DFT code's and VASP's mean charges of an element differed by 0.01 e in the median, and by about 0.3 e at most, in perchlorates, where our DFT code's match a calculation with all the electrons."}, "notes": ["A Bader charge is not an oxidation state: in a salt it's usually smaller, and in an alloy it also counts how the atoms share the space.", "Our own script averages the atoms' charges, and gives any maximum of the density on a bond between two like atoms of a non-metal or metalloid to those atoms.", "The remaining notes are on the crystal's structure and ground state.", "The gap in r²SCAN is typically 20 to 30% too narrow, by our tests."], "structure": {"cell": {"a": 15.739, "c": 12.699}, "sites": [["Ba", "18f", 0.0088, 0.2606, 0.9176], ["Ga", "3a", 0, 0, 0], ["Ga", "9e", 0.5, 0, 0], ["H", "18f", 0.027, 0.8806, 0.5655], ["H", "18f", 0.0345, 0.9311, 0.7565], ["P", "18f", 0.0202, 0.1512, 0.1795], ["P", "18f", 0.0515, 0.8067, 0.5533], ["O", "18f", 0.0236, 0.5241, 0.2828], ["O", "18f", 0.0369, 0.2896, 0.4046], ["O", "18f", 0.0467, 0.8109, 0.855], ["O", "18f", 0.0593, 0.1192, 0.0848], ["O", "18f", 0.0592, 0.7941, 0.4346], ["O", "18f", 0.1074, 0.8879, 0.2431]], "relaxed_in": "r²SCAN", "starting_structure": "a measured one from the Crystallography Open Database"}, "values": {"mean_charges_e": {"Ba": 1.71, "Ga": 2.14, "H": -0.6, "P": 3.67, "O": -1.55}, "mean_basin_volumes_Å3": {"Ba": 24.1, "Ga": 6.7, "H": 10.2, "P": 3.6, "O": 15.3}}, "ground_state": {"method": "r²SCAN", "program": "our DFT code", "energy_above_hull_meV_per_atom": 0, "magnetic_order": "none"}, "notes_on_the_results": {"notes": ["The basins leave out 2% of the cell, where the density is under 0.001 electrons per bohr³."]}, "run_times": {"this_property": ["Our DFT code, r²SCAN single point with Bader charges (70 atoms, 54 k-points): 52 s on 16 vCPUs (AMD EPYC)."]}}